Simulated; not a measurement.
{"formula": "Fe3Ni2Pt2", "space_group": "C2/m", "property": "magnetic moments under pressure", "method": {"name": "r²SCAN, from cells of slightly less and more volume with the shape and atoms relaxed, at 0 K", "program": "dft", "known_error": "In our tests of r²SCAN on three strongly magnetic metals, the net moment's fall with pressure was within 12% of the measured one in two of them, but three times too small in YFe₂, and in 29 crystals whose d ln m/d ln V was 1 or more, another meta-GGA found no magnetic order in half, and typically differed by a factor of two in the rest."}, "notes": ["The values leave out spin–orbit coupling.", "The remaining notes are on the crystal's structure and ground state.", "r²SCAN puts the magnetic metals Cr, Fe and Co too low in energy beside many of their compounds, so one that has been made can seem unstable, most of all where that element is among its competing phases.", "r²SCAN can give a metal moments that are too large, or that the real one lacks, and can choose the wrong order."], "values": {"log_moment_slope_with_log_volume": 0.48, "hydrostatic_bulk_modulus_GPa": 205}, "structure": {"cell": {"a": 8.419, "b": 3.583, "c": 5.968, "beta": 98.5}, "sites": [["Fe", "2a", 0, 0, 0], ["Fe", "4i", 0.2897, 0, 0.8456], ["Ni", "4i", 0.1474, 0, 0.4288], ["Pt", "4i", 0.4249, 0, 0.2822]], "relaxed_in": "r²SCAN", "starting_structure": "a calculated one from the Alexandria database"}, "ground_state": {"method": "r²SCAN", "program": "dft", "energy_above_hull_meV_per_atom": 69, "magnetic_order": "ferromagnetic"}, "notes_on_the_results": {"notes": ["With 2% less and more volume (steps of 0.02 in ln V), and the shape and atoms relaxed, in the same magnetic order, the pressure changes by +4.31 and −3.91 GPa, which is a bulk modulus of 205 GPa. Each 1% of volume changes a by 0.32%, b by 0.36% and c by 0.32%, and the angles too.", "The integral of the spin density's size, which is 1.79 μB per atom, changes by −0.98% when squeezed and by +0.96% when stretched, so d ln m/d ln V is 0.48. The net moment changes by −0.095 and +0.092 μB per formula unit."]}, "run_times": {"this_property": ["r²SCAN relaxation in a fixed cell, 9 runs (7 atoms, 980 k-points, spin-polarised): from 14 s (2 steps) to 79 s (4 steps) on 16 vCPUs, summing to 5.8 min."]}}